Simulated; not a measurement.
{"formula": "TiCr2P3", "space_group": "Pm", "property": "Bader charges", "method": {"name": "r²SCAN, with Bader's analysis of the density", "program": "our DFT code", "known_error": "In our tests on over 100 crystals, our DFT code's and VASP's mean charges of an element differed by 0.01 e in the median, and by about 0.3 e at most, in perchlorates, where our DFT code's match a calculation with all the electrons."}, "notes": ["Sites are numbered by element in the order of the structure's list, and are given only where an element's atoms differ by 0.05 e or more.", "A Bader charge is not an oxidation state: in a salt it's usually smaller, and in an alloy it also counts how the atoms share the space.", "Our own script averages the atoms' charges, and gives any maximum of the density on a bond between two like atoms of a non-metal or metalloid to those atoms.", "Electrons between the atoms, as in an electride, count as an atom's unless the density has a maximum there.", "The remaining notes are on the crystal's structure and ground state.", "r²SCAN puts the magnetic metals Cr, Fe and Co too low in energy beside many of their compounds, so one that has been made can seem unstable, most of all where that element is among its competing phases.", "r²SCAN can give a metal moments that are too large, or that the real one lacks, and can choose the wrong order.", "r²SCAN's large moments on Cr made several metals' volumes over 5% too large in our tests."], "caution": "The crystal's structure or ground state is in some doubt; see the notes after the results.", "values": {"mean_charges_e": {"Ti": 1.52, "Cr": 1.06, "P": -1.21}, "charges_of_unlike_sites_e": {"P1": -1.22, "P2": -1.16, "P3": -1.12, "P4": -1.15, "P5": -1.15, "P6": -1.22, "P7": -1.36, "P8": -1.21, "P9": -1.19, "P10": -1.19, "P11": -1.22, "P12": -1.36}, "mean_basin_volumes_Å3": {"Ti": 9.5, "Cr": 10.1, "P": 20.0}}, "structure": {"cell": {"a": 5.759, "b": 3.502, "c": 17.777, "beta": 90.08}, "sites": [["Ti", "1a", 0, 0, 0], ["Ti", "1a", -0.0049, 0, 0.3358], ["Ti", "1a", 0, 0, 0.6678], ["Ti", "1a", 0.4973, 0, 0.6669], ["Cr", "1a", 0.4946, 0, 0.3268], ["Cr", "1a", 0.4977, 0, 1.0062], ["Cr", "1b", -0.0033, 0.5, 0.4951], ["Cr", "1b", 0.0033, 0.5, 0.166], ["Cr", "1b", -0.006, 0.5, 0.8393], ["Cr", "1b", 0.5032, 0.5, 0.5047], ["Cr", "1b", 0.4948, 0.5, 0.1684], ["Cr", "1b", 0.502, 0.5, 0.8308], ["P", "1a", 0.2445, 0, 0.7834], ["P", "1a", 0.2507, 0, 0.1161], ["P", "1a", 0.2646, 0, 0.4454], ["P", "1a", 0.736, 0, 0.8907], ["P", "1a", 0.7504, 0, 0.2189], ["P", "1a", 0.754, 0, 0.5518], ["P", "1b", 0.2438, 0.5, 0.6084], ["P", "1b", 0.2476, 0.5, 0.2788], ["P", "1b", 0.2688, 0.5, 0.9463], ["P", "1b", 0.7257, 0.5, 0.3885], ["P", "1b", 0.746, 0.5, 0.058], ["P", "1b", 0.7514, 0.5, 0.724]], "relaxed_in": "r²SCAN", "starting_structure": "a calculated one from the Materials Project"}, "ground_state": {"method": "r²SCAN", "program": "our DFT code", "energy_above_hull_meV_per_atom": 37, "magnetic_order": "antiferromagnetic"}, "notes_on_the_results": {"notes": ["The remaining notes are on the crystal's structure and ground state.", "The crystal's relaxation moved far from the starting structure.", "The crystal's structure is within 0.1 Å of space group P2/m."]}, "run_times": {"this_property": ["Our DFT code, r²SCAN single point with Bader charges (48 atoms, 120 k-points, spin-polarised): 6.6 min on 16 vCPUs (AMD EPYC)."]}}